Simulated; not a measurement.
{"formula": "K3Mn2Cl2F5", "space_group": "I4/mmm", "property": "Bader charges", "method": {"name": "r²SCAN+U (U = 1.7 eV on Mn), with Bader's analysis of the density", "program": "our DFT code", "known_error": "In our tests on over 100 crystals, our DFT code's and VASP's mean charges of an element differed by 0.01 e in the median, and by about 0.3 e at most, in perchlorates, where our DFT code's match a calculation with all the electrons."}, "notes": ["A Bader charge is not an oxidation state: in a salt it's usually smaller, and in an alloy it also counts how the atoms share the space.", "Our own script averages the atoms' charges, and gives any maximum of the density on a bond between two like atoms of a non-metal or metalloid to those atoms.", "The remaining notes are on the crystal's structure and ground state.", "In our tests on five chlorides and bromides, the gap in r²SCAN with a U was up to 1.5 eV too narrow. We have tested no fluoride, whose gap may be several eV too narrow.", "r²SCAN+U can choose the wrong magnetic order, or give one to a crystal that really has none."], "structure": {"cell": {"a": 4.272, "c": 23.717}, "sites": [["K", "2a", 0, 0, 0], ["K", "4e", 0, 0, 0.1699], ["Mn", "4e", 0, 0, 0.4123], ["Cl", "4e", 0, 0, 0.3062], ["F", "2b", 0, 0, 0.5], ["F", "8g", 0, 0.5, 0.085]], "relaxed_in": "r²SCAN+U (U = 1.7 eV on Mn)", "starting_structure": "a calculated one from the Alexandria database"}, "values": {"mean_charges_e": {"K": 0.88, "Mn": 1.61, "Cl": -0.8, "F": -0.85}, "mean_basin_volumes_Å3": {"K": 19.0, "Mn": 10.0, "Cl": 32.3, "F": 15.0}}, "ground_state": {"method": "r²SCAN+U", "program": "our DFT code", "energy_above_hull_meV_per_atom": 0, "magnetic_order": "antiferromagnetic"}, "run_times": {"this_property": ["Our DFT code, r²SCAN+U single point with Bader charges (24 atoms, 100 k-points, spin-polarised): 84 s on 16 vCPUs (Intel Xeon)."]}}